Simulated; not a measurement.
{"material": "amorphous Sr₀.₉Lu₀.₁O₁.₀₅ on 4H-SiC", "family": "amorphous insulators on GaN and silicon carbide", "design": {"channel": "4H-SiC", "host": "Sr", "guest": "Lu", "share": 0.1, "nitrogen": 0}, "what": "one periodic stack of amorphous Sr₀.₉Lu₀.₁O₁.₀₅ and 4H-SiC(0001), with two interfaces", "formula": "Lu4Sr40C120H24O58Si120", "method": "Quenched from the melt with the learned potential PET-MAD, and partly relaxed in r²SCAN with the channel's inner planes held. The barriers use this stack's line-up, HSE06 edges for the channel, and dielectric-dependent PBE0 edges for the vibrating glass. The channel is two mirrored halves, whose backs are capped with hydrogen and face each other across a gap.", "check_against_measurements": {"summary": "Barriers for holes were compared with 18 photoemission values from three groups, mostly of simple oxides on GaN. A change of insulator within one group's values was 0.63 eV off, against 1.03 eV for predicting no change, but among the metal oxides alone it was hardly better than predicting no change. Barriers for electrons failed the same check (1.6 eV off, no better than no change), and oxynitrides, the interface's own dipole and the other properties are unchecked.", "properties": {"barrier for holes": {"bar": "missed, with an error in a change of 0.63 eV, where 0.5 was allowed and predicting no change gives 1.03", "least_change_taken_as_resolved": "0.65 eV"}}, "failed": {"barrier for electrons": "an error in a change of 1.63 eV, against a bar of 0.50 and 1.60 for predicting no change"}}, "known_limit": "Against 12 measured cases on GaN and SiC, ten of this method's conduction edges were within about 0.8 eV, as often high as low. MgO's was about 3 eV too low, and that of an oxide of Al and Ti 1.5 eV too high. So a change in the barrier for electrons between insulators was no better than predicting none.", "caveats": ["By our own rule, a cell is partly crystallised if its cations' strongest Bragg peak is over half a perfect crystal's. Glassy ones have 0.15 to 0.4 of it, and some lie between.", "The hybrid's gaps of these glasses can miss those of real films by about 2 eV either way. Silica's is 9.9 eV against a measured 8.9 (Afanas'ev and Stesmans, 2000), and MgO's barriers on GaN are 2.3 eV for holes and 0.1 for electrons, against a measured 1.2 and 2.8 (Supardan and colleagues, 2019)."], "quench_ps": 13.8, "partly_crystallised": false, "strongest_bragg_peak_of_the_cations": 0.341, "barriers_ev": {"electrons": -0.727, "holes": 1.944}, "r2scan_gap_at_one_k_point_ev": 1.266, "largest_force_left_ev_angstrom": 0.218, "structure_from_learned_potential": {"lattice_angstrom": [[9.228, 5.328, 0.0], [-9.228, 5.328, 0.0], [0.0, 0.0, 50.976]], "sites_fractional": [["Si", 0.0058, 0.5063, 0.5385], ["Si", 0.1604, 0.8367, 0.539], ["Si", 0.9959, 0.0006, 0.5386], ["Si", 0.1716, 0.3344, 0.5385], ["Si", 0.334, 0.6684, 0.5396], ["Si", 0.3353, 0.1639, 0.5382], ["Si", 0.4991, 0.501, 0.5377], ["Si", 0.6667, 0.8318, 0.539], ["Si", 0.4981, 0.9986, 0.5404], ["Si", 0.6692, 0.3332, 0.528], ["Si", 0.8235, 0.6564, 0.5389], ["Si", 0.8375, 0.1747, 0.5382], ["C", 0.1687, 0.6716, 0.5261], ["C", 0.3331, 0.9985, 0.5259], ["C", 0.1683, 0.1661, 0.5259], ["C", 0.3336, 0.5015, 0.5256], ["C", 0.5004, 0.8341, 0.5265], ["C", 0.5012, 0.334, 0.5248], ["C", 0.6648, 0.6657, 0.5252], ["C", 0.8312, 0.0035, 0.5261], ["C", 0.666, 0.164, 0.5253], ["C", 0.8374, 0.5001, 0.5245], ["C", 0.9914, 0.8297, 0.526], ["C", 0.0047, 0.3377, 0.5258], ["Si", 0.1677, 0.6679, 0.4889], ["Si", 0.3327, 0.9987, 0.4889], ["Si", 0.1665, 0.166, 0.4887], ["Si", 0.3333, 0.501, 0.4887], ["Si", 0.4994, 0.8331, 0.4892], ["Si", 0.499, 0.3334, 0.4873], ["Si", 0.6665, 0.6675, 0.4885], ["Si", 0.833, 0.0005, 0.4888], ["Si", 0.6662, 0.1644, 0.4876], ["Si", 0.8355, 0.5016, 0.4873], ["Si", 0.9982, 0.8329, 0.4889], ["Si", 0.0016, 0.3343, 0.4887], ["C", 0.1667, 0.5, 0.476], ["C", 0.3333, 0.8333, 0.476], ["C", 0.1667, 1.0, 0.476], ["C", 0.3333, 0.3333, 0.476], ["C", 0.5, 0.6667, 0.476], ["C", 0.5, 0.1667, 0.476], ["C", 0.6667, 0.5, 0.476], ["C", 0.8333, 0.8333, 0.476], ["C", 0.6667, 1.0, 0.476], ["C", 0.8333, 0.3333, 0.476], ["C", 0.0, 0.6667, 0.476], ["C", 0.0, 0.1667, 0.476], ["Si", 0.1667, 0.5, 0.4388], ["Si", 0.3333, 0.8333, 0.4388], ["Si", 0.1667, 1.0, 0.4388], ["Si", 0.3333, 0.3333, 0.4388], ["Si", 0.5, 0.6667, 0.4388], ["Si", 0.5, 0.1667, 0.4388], ["Si", 0.6667, 0.5, 0.4388], ["Si", 0.8333, 0.8333, 0.4388], ["Si", 0.6667, 1.0, 0.4388], ["Si", 0.8333, 0.3333, 0.4388], ["Si", 0.0, 0.6667, 0.4388], ["Si", 0.0, 0.1667, 0.4388], ["C", 0.1667, 0.6667, 0.4264], ["C", 0.3333, 0.0, 0.4264], ["C", 0.1667, 0.1667, 0.4264], ["C", 0.3333, 0.5, 0.4264], ["C", 0.5, 0.8333, 0.4264], ["C", 0.5, 0.3333, 0.4264], ["C", 0.6667, 0.6667, 0.4264], ["C", 0.8333, 0.0, 0.4264], ["C", 0.6667, 0.1667, 0.4264], ["C", 0.8333, 0.5, 0.4264], ["C", 0.0, 0.8333, 0.4264], ["C", 0.0, 0.3333, 0.4264], ["Si", 0.1667, 0.6667, 0.3894], ["Si", 0.3333, 0.0, 0.3894], ["Si", 0.1667, 0.1667, 0.3894], ["Si", 0.3333, 0.5, 0.3894], ["Si", 0.5, 0.8333, 0.3894], ["Si", 0.5, 0.3333, 0.3894], ["Si", 0.6667, 0.6667, 0.3894], ["Si", 0.8333, 0.0, 0.3894], ["Si", 0.6667, 0.1667, 0.3894], ["Si", 0.8333, 0.5, 0.3894], ["Si", 0.0, 0.8333, 0.3894], ["Si", 0.0, 0.3333, 0.3894], ["C", 1.0, 0.5, 0.3772], ["C", 0.1667, 0.8333, 0.3772], ["C", 0.0, 0.0, 0.3772], ["C", 0.1667, 0.3333, 0.3772], ["C", 0.3333, 0.6667, 0.3772], ["C", 0.3333, 0.1667, 0.3772], ["C", 0.5, 0.5, 0.3772], ["C", 0.6667, 0.8333, 0.3772], ["C", 0.5, 1.0, 0.3772], ["C", 0.6667, 0.3333, 0.3772], ["C", 0.8333, 0.6667, 0.3772], ["C", 0.8333, 0.1667, 0.3772], ["Si", 1.0, 0.5, 0.34], ["Si", 0.1667, 0.8333, 0.34], ["Si", 0.0, 0.0, 0.34], ["Si", 0.1667, 0.3333, 0.34], ["Si", 0.3333, 0.6667, 0.34], ["Si", 0.3333, 0.1667, 0.34], ["Si", 0.5, 0.5, 0.34], ["Si", 0.6667, 0.8333, 0.34], ["Si", 0.5, 1.0, 0.34], ["Si", 0.6667, 0.3333, 0.34], ["Si", 0.8333, 0.6667, 0.34], ["Si", 0.8333, 0.1667, 0.34], ["C", 0.1667, 0.6667, 0.3276], ["C", 0.3333, 0.0, 0.3276], ["C", 0.1667, 0.1667, 0.3276], ["C", 0.3333, 0.5, 0.3276], ["C", 0.5, 0.8333, 0.3276], ["C", 0.5, 0.3333, 0.3276], ["C", 0.6667, 0.6667, 0.3276], ["C", 0.8333, 0.0, 0.3276], ["C", 0.6667, 0.1667, 0.3276], ["C", 0.8333, 0.5, 0.3276], ["C", 0.0, 0.8333, 0.3276], ["C", 0.0, 0.3333, 0.3276], ["H", 0.1667, 0.6667, 0.3067], ["H", 0.3333, 0.0, 0.3067], ["H", 0.1667, 0.1667, 0.3067], ["H", 0.3333, 0.5, 0.3067], ["H", 0.5, 0.8333, 0.3067], ["H", 0.5, 0.3333, 0.3067], ["H", 0.6667, 0.6667, 0.3067], ["H", 0.8333, 0.0, 0.3067], ["H", 0.6667, 0.1667, 0.3067], ["H", 0.8333, 0.5, 0.3067], ["H", 0.0, 0.8333, 0.3067], ["H", 0.0, 0.3333, 0.3067], ["Si", 0.0011, 0.5043, 0.9974], ["Si", 0.1674, 0.8353, 0.9983], ["Si", 0.9992, 0.0005, 0.0092], ["Si", 0.1668, 0.3318, 0.9975], ["Si", 0.3359, 0.6672, 0.9967], ["Si", 0.3394, 0.164, 0.9988], ["Si", 0.5006, 0.4965, 0.9982], ["Si", 0.667, 0.8382, 0.9985], ["Si", 0.5023, 0.0008, 0.9988], ["Si", 0.6682, 0.3353, 0.0075], ["Si", 0.8281, 0.6726, 0.998], ["Si", 0.8398, 0.1772, 0.9993], ["C", 0.1677, 0.6685, 0.0108], ["C", 0.335, 0.999, 0.0121], ["C", 0.1706, 0.1666, 0.012], ["C", 0.3337, 0.4982, 0.0106], ["C", 0.5009, 0.8346, 0.0117], ["C", 0.4994, 0.3316, 0.013], ["C", 0.6638, 0.669, 0.0116], ["C", 0.8335, 0.0051, 0.0125], ["C", 0.6693, 0.1682, 0.0128], ["C", 0.8342, 0.5057, 0.0114], ["C", 0.9987, 0.8319, 0.0126], ["C", 0.0044, 0.3392, 0.0117], ["Si", 0.1679, 0.6669, 0.0482], ["Si", 0.3336, 0.999, 0.0489], ["Si", 0.1685, 0.1679, 0.0498], ["Si", 0.3333, 0.5007, 0.0481], ["Si", 0.499, 0.8323, 0.0486], ["Si", 0.4992, 0.333, 0.0501], ["Si", 0.6652, 0.6671, 0.0486], ["Si", 0.8323, 0.0008, 0.0501], ["Si", 0.6669, 0.1662, 0.05], ["Si", 0.8343, 0.5019, 0.0495], ["Si", 0.9998, 0.8319, 0.05], ["Si", 0.0018, 0.3356, 0.0487], ["C", 0.1667, 0.5, 0.0616], ["C", 0.3333, 0.8333, 0.0616], ["C", 0.1667, 1.0, 0.0616], ["C", 0.3333, 0.3333, 0.0616], ["C", 0.5, 0.6667, 0.0616], ["C", 0.5, 0.1667, 0.0616], ["C", 0.6667, 0.5, 0.0616], ["C", 0.8333, 0.8333, 0.0616], ["C", 0.6667, 1.0, 0.0616], ["C", 0.8333, 0.3333, 0.0616], ["C", 0.0, 0.6667, 0.0616], ["C", 0.0, 0.1667, 0.0616], ["Si", 0.1667, 0.5, 0.0988], ["Si", 0.3333, 0.8333, 0.0988], ["Si", 0.1667, 1.0, 0.0988], ["Si", 0.3333, 0.3333, 0.0988], ["Si", 0.5, 0.6667, 0.0988], ["Si", 0.5, 0.1667, 0.0988], ["Si", 0.6667, 0.5, 0.0988], ["Si", 0.8333, 0.8333, 0.0988], ["Si", 0.6667, 1.0, 0.0988], ["Si", 0.8333, 0.3333, 0.0988], ["Si", 0.0, 0.6667, 0.0988], ["Si", 0.0, 0.1667, 0.0988], ["C", 0.1667, 0.6667, 0.1112], ["C", 0.3333, 0.0, 0.1112], ["C", 0.1667, 0.1667, 0.1112], ["C", 0.3333, 0.5, 0.1112], ["C", 0.5, 0.8333, 0.1112], ["C", 0.5, 0.3333, 0.1112], ["C", 0.6667, 0.6667, 0.1112], ["C", 0.8333, 0.0, 0.1112], ["C", 0.6667, 0.1667, 0.1112], ["C", 0.8333, 0.5, 0.1112], ["C", 0.0, 0.8333, 0.1112], ["C", 0.0, 0.3333, 0.1112], ["Si", 0.1667, 0.6667, 0.1482], ["Si", 0.3333, 0.0, 0.1482], ["Si", 0.1667, 0.1667, 0.1482], ["Si", 0.3333, 0.5, 0.1482], ["Si", 0.5, 0.8333, 0.1482], ["Si", 0.5, 0.3333, 0.1482], ["Si", 0.6667, 0.6667, 0.1482], ["Si", 0.8333, 0.0, 0.1482], ["Si", 0.6667, 0.1667, 0.1482], ["Si", 0.8333, 0.5, 0.1482], ["Si", 0.0, 0.8333, 0.1482], ["Si", 0.0, 0.3333, 0.1482], ["C", 1.0, 0.5, 0.1604], ["C", 0.1667, 0.8333, 0.1604], ["C", 0.0, 0.0, 0.1604], ["C", 0.1667, 0.3333, 0.1604], ["C", 0.3333, 0.6667, 0.1604], ["C", 0.3333, 0.1667, 0.1604], ["C", 0.5, 0.5, 0.1604], ["C", 0.6667, 0.8333, 0.1604], ["C", 0.5, 1.0, 0.1604], ["C", 0.6667, 0.3333, 0.1604], ["C", 0.8333, 0.6667, 0.1604], ["C", 0.8333, 0.1667, 0.1604], ["Si", 1.0, 0.5, 0.1976], ["Si", 0.1667, 0.8333, 0.1976], ["Si", 0.0, 0.0, 0.1976], ["Si", 0.1667, 0.3333, 0.1976], ["Si", 0.3333, 0.6667, 0.1976], ["Si", 0.3333, 0.1667, 0.1976], ["Si", 0.5, 0.5, 0.1976], ["Si", 0.6667, 0.8333, 0.1976], ["Si", 0.5, 1.0, 0.1976], ["Si", 0.6667, 0.3333, 0.1976], ["Si", 0.8333, 0.6667, 0.1976], ["Si", 0.8333, 0.1667, 0.1976], ["C", 0.1667, 0.6667, 0.2099], ["C", 0.3333, 0.0, 0.2099], ["C", 0.1667, 0.1667, 0.2099], ["C", 0.3333, 0.5, 0.2099], ["C", 0.5, 0.8333, 0.2099], ["C", 0.5, 0.3333, 0.2099], ["C", 0.6667, 0.6667, 0.2099], ["C", 0.8333, 0.0, 0.2099], ["C", 0.6667, 0.1667, 0.2099], ["C", 0.8333, 0.5, 0.2099], ["C", 0.0, 0.8333, 0.2099], ["C", 0.0, 0.3333, 0.2099], ["H", 0.1667, 0.6667, 0.2309], ["H", 0.3333, 0.0, 0.2309], ["H", 0.1667, 0.1667, 0.2309], ["H", 0.3333, 0.5, 0.2309], ["H", 0.5, 0.8333, 0.2309], ["H", 0.5, 0.3333, 0.2309], ["H", 0.6667, 0.6667, 0.2309], ["H", 0.8333, 0.0, 0.2309], ["H", 0.6667, 0.1667, 0.2309], ["H", 0.8333, 0.5, 0.2309], ["H", 0.0, 0.8333, 0.2309], ["H", 0.0, 0.3333, 0.2309], ["O", 0.9877, 0.0072, 0.5701], ["O", 0.8285, 0.6916, 0.9671], ["O", 0.3357, 0.6668, 0.5717], ["Sr", 0.0774, 0.0826, 0.8333], ["Sr", 0.0662, 0.4021, 0.9338], ["O", 0.7406, 0.1514, 0.7394], ["O", 0.4423, 0.3357, 0.6292], ["O", 0.886, 0.1583, 0.9144], ["O", 0.3427, 0.6711, 0.9653], ["O", 0.6033, 0.5733, 0.8217], ["O", 0.0886, 0.9288, 0.9116], ["O", 0.9853, 0.5062, 0.9662], ["O", 0.3458, 0.1656, 0.9674], ["Sr", 0.934, 0.9958, 0.8892], ["Sr", 0.5005, 0.6385, 0.5997], ["O", 0.1536, 0.3017, 0.9665], ["O", 0.8251, 0.1097, 0.6851], ["O", 0.2216, 0.3463, 0.6932], ["Sr", 0.235, 0.3901, 0.6483], ["Sr", 0.8461, 0.2622, 0.6493], ["Sr", 0.7025, 0.0141, 0.5982], ["Sr", 0.3281, 0.8457, 0.9357], ["Sr", 0.6193, 0.5493, 0.6563], ["O", 0.8404, 0.203, 0.5701], ["O", 0.9988, 0.0882, 0.7321], ["Sr", 0.5535, 0.2916, 0.9368], ["O", 0.6816, 0.5199, 0.9102], ["Sr", 0.0242, 0.3818, 0.8291], ["Sr", 0.4031, 0.6029, 0.7057], ["Sr", 0.1369, 0.6035, 0.7695], ["Sr", 0.6257, 0.1641, 0.699], ["Lu", 0.7645, 0.9629, 0.7195], ["Sr", 0.5152, 0.9263, 0.7604], ["Sr", 0.6889, 0.6529, 0.8712], ["O", 0.5093, 0.1649, 0.791], ["O", 0.9601, 0.3511, 0.7835], ["O", 0.7219, 0.8728, 0.7581], ["O", 0.0379, 0.9539, 0.7929], ["O", 0.2472, 0.8701, 0.7515], ["O", 0.7402, 0.783, 0.6954], ["Sr", 0.0085, 0.3096, 0.714], ["Sr", 0.385, 0.0911, 0.6463], ["O", 0.6854, 0.8647, 0.9672], ["O", 0.5163, 0.014, 0.5718], ["Sr", 0.6135, 0.8709, 0.6619], ["O", 0.1427, 0.6523, 0.9065], ["O", 0.0481, 0.8029, 0.6999], ["O", 0.8396, 0.6079, 0.7626], ["Sr", 0.1505, 0.8325, 0.8721], ["Sr", 0.0484, 0.6224, 0.6686], ["Lu", 0.7032, 0.0374, 0.9397], ["Sr", 0.4444, 0.2957, 0.8236], ["O", 0.8026, 0.4305, 0.6803], ["O", 0.494, 0.4838, 0.5691], ["O", 0.133, 0.6722, 0.8161], ["Sr", 0.3096, 0.2317, 0.7199], ["O", 0.1542, 0.8474, 0.9671], ["Sr", 0.2024, 0.7321, 0.6004], ["Sr", 0.9544, 0.6645, 0.9309], ["O", 0.3579, 0.1762, 0.5695], ["O", 0.5079, 0.8866, 0.7105], ["Sr", 0.1786, 0.1405, 0.5988], ["O", 0.7948, 0.6107, 0.5696], ["O", 0.0091, 0.5175, 0.5704], ["O", 0.237, 0.3521, 0.8241], ["O", 0.6699, 0.8217, 0.5709], ["O", 0.5198, 0.016, 0.9676], ["Sr", 0.5789, 0.342, 0.5879], ["Sr", 0.6958, 0.0798, 0.8782], ["O", 0.8984, 0.1448, 0.8489], ["O", 0.3685, 0.074, 0.6944], ["O", 0.5111, 0.4723, 0.9676], ["Sr", 0.9177, 0.1048, 0.7761], ["O", 0.7419, 0.7774, 0.6326], ["Sr", 0.0067, 0.8695, 0.7482], ["Sr", 0.97, 0.9288, 0.6679], ["O", 0.2836, 0.0568, 0.8427], ["O", 0.1322, 0.9066, 0.6337], ["Sr", 0.8941, 0.7056, 0.8119], ["Sr", 0.7341, 0.3274, 0.7696], ["Sr", 0.6112, 0.6636, 0.9378], ["O", 0.5239, 0.4671, 0.7272], ["O", 0.9998, 0.1995, 0.6226], ["Sr", 0.5952, 0.6189, 0.768], ["O", 0.3934, 0.6713, 0.7759], ["O", 0.678, 0.848, 0.8998], ["O", 0.0789, 0.5, 0.6287], ["O", 0.1781, 0.6152, 0.708], ["Lu", 0.0253, 0.3583, 0.593], ["Sr", 0.7803, 0.5883, 0.7147], ["Sr", 0.3833, 0.604, 0.8197], ["O", 0.8372, 0.1862, 0.9681], ["Lu", 0.2669, 0.8511, 0.7115], ["O", 0.1745, 0.3342, 0.5708], ["Sr", 0.109, 0.0482, 0.9504], ["Sr", 0.272, 0.9466, 0.8012], ["O", 0.5632, 0.0832, 0.916], ["Sr", 0.9115, 0.8047, 0.5976], ["O", 0.6029, 0.0745, 0.64], ["O", 0.1447, 0.8475, 0.5703], ["O", 0.4384, 0.6194, 0.6565], ["O", 0.9259, 0.8135, 0.8553]]}, "structure_after_r2scan": {"lattice_angstrom": [[9.228, 5.328, 0.0], [-9.228, 5.328, 0.0], [0.0, 0.0, 50.976]], "sites_fractional": [["Si", 0.0011, 0.4969, 0.5388], ["Si", 0.1631, 0.8396, 0.5392], ["Si", 0.9959, 0.0006, 0.5378], ["Si", 0.1732, 0.3341, 0.5389], ["Si", 0.3315, 0.6713, 0.5401], ["Si", 0.3327, 0.1646, 0.5368], ["Si", 0.5044, 0.5005, 0.5377], ["Si", 0.6641, 0.8286, 0.5387], ["Si", 0.4968, 0.0044, 0.539], ["Si", 0.669, 0.3336, 0.5279], ["Si", 0.8322, 0.6619, 0.5387], ["Si", 0.8331, 0.1669, 0.5379], ["C", 0.1643, 0.6685, 0.5269], ["C", 0.3318, 0.9992, 0.525], ["C", 0.1669, 0.1668, 0.5253], ["C", 0.3362, 0.5036, 0.5267], ["C", 0.4991, 0.8358, 0.5269], ["C", 0.5006, 0.333, 0.5241], ["C", 0.6681, 0.6658, 0.5253], ["C", 0.8286, 0.9989, 0.5256], ["C", 0.6668, 0.1654, 0.5246], ["C", 0.8371, 0.4997, 0.5247], ["C", 0.9958, 0.8324, 0.5256], ["C", 0.0028, 0.332, 0.5261], ["Si", 0.1667, 0.6672, 0.4893], ["Si", 0.3321, 0.9986, 0.4885], ["Si", 0.1661, 0.1662, 0.4885], ["Si", 0.3338, 0.5015, 0.4891], ["Si", 0.4991, 0.8333, 0.4893], ["Si", 0.4992, 0.3332, 0.487], ["Si", 0.6672, 0.6675, 0.4886], ["Si", 0.8324, 0.9995, 0.4887], ["Si", 0.6665, 0.165, 0.4872], ["Si", 0.8354, 0.5013, 0.4873], ["Si", 0.9989, 0.8333, 0.4888], ["Si", 0.0014, 0.333, 0.4888], ["C", 0.1667, 0.5, 0.476], ["C", 0.3333, 0.8333, 0.476], ["C", 0.1667, 1.0, 0.476], ["C", 0.3333, 0.3333, 0.476], ["C", 0.5, 0.6667, 0.476], ["C", 0.5, 0.1667, 0.476], ["C", 0.6667, 0.5, 0.476], ["C", 0.8333, 0.8333, 0.476], ["C", 0.6667, 1.0, 0.476], ["C", 0.8333, 0.3333, 0.476], ["C", 0.0, 0.6667, 0.476], ["C", 0.0, 0.1667, 0.476], ["Si", 0.1667, 0.5, 0.4388], ["Si", 0.3333, 0.8333, 0.4388], ["Si", 0.1667, 1.0, 0.4388], ["Si", 0.3333, 0.3333, 0.4388], ["Si", 0.5, 0.6667, 0.4388], ["Si", 0.5, 0.1667, 0.4388], ["Si", 0.6667, 0.5, 0.4388], ["Si", 0.8333, 0.8333, 0.4388], ["Si", 0.6667, 1.0, 0.4388], ["Si", 0.8333, 0.3333, 0.4388], ["Si", 0.0, 0.6667, 0.4388], ["Si", 0.0, 0.1667, 0.4388], ["C", 0.1667, 0.6667, 0.4264], ["C", 0.3333, 0.0, 0.4264], ["C", 0.1667, 0.1667, 0.4264], ["C", 0.3333, 0.5, 0.4264], ["C", 0.5, 0.8333, 0.4264], ["C", 0.5, 0.3333, 0.4264], ["C", 0.6667, 0.6667, 0.4264], ["C", 0.8333, 0.0, 0.4264], ["C", 0.6667, 0.1667, 0.4264], ["C", 0.8333, 0.5, 0.4264], ["C", 0.0, 0.8333, 0.4264], ["C", 0.0, 0.3333, 0.4264], ["Si", 0.1667, 0.6667, 0.3894], ["Si", 0.3333, 0.0, 0.3894], ["Si", 0.1667, 0.1667, 0.3894], ["Si", 0.3333, 0.5, 0.3894], ["Si", 0.5, 0.8333, 0.3894], ["Si", 0.5, 0.3333, 0.3894], ["Si", 0.6667, 0.6667, 0.3894], ["Si", 0.8333, 0.0, 0.3894], ["Si", 0.6667, 0.1667, 0.3894], ["Si", 0.8333, 0.5, 0.3894], ["Si", 0.0, 0.8333, 0.3894], ["Si", 0.0, 0.3333, 0.3894], ["C", 1.0, 0.5, 0.3772], ["C", 0.1667, 0.8333, 0.3772], ["C", 0.0, 0.0, 0.3772], ["C", 0.1667, 0.3333, 0.3772], ["C", 0.3333, 0.6667, 0.3772], ["C", 0.3333, 0.1667, 0.3772], ["C", 0.5, 0.5, 0.3772], ["C", 0.6667, 0.8333, 0.3772], ["C", 0.5, 1.0, 0.3772], ["C", 0.6667, 0.3333, 0.3772], ["C", 0.8333, 0.6667, 0.3772], ["C", 0.8333, 0.1667, 0.3772], ["Si", 1.0, 0.5, 0.34], ["Si", 0.1667, 0.8333, 0.34], ["Si", 0.0, 0.0, 0.34], ["Si", 0.1667, 0.3333, 0.34], ["Si", 0.3333, 0.6667, 0.34], ["Si", 0.3333, 0.1667, 0.34], ["Si", 0.5, 0.5, 0.34], ["Si", 0.6667, 0.8333, 0.34], ["Si", 0.5, 1.0, 0.34], ["Si", 0.6667, 0.3333, 0.34], ["Si", 0.8333, 0.6667, 0.34], ["Si", 0.8333, 0.1667, 0.34], ["C", 0.1667, 0.6667, 0.3276], ["C", 0.3333, 0.0, 0.3276], ["C", 0.1667, 0.1667, 0.3276], ["C", 0.3333, 0.5, 0.3276], ["C", 0.5, 0.8333, 0.3276], ["C", 0.5, 0.3333, 0.3276], ["C", 0.6667, 0.6667, 0.3276], ["C", 0.8333, 0.0, 0.3276], ["C", 0.6667, 0.1667, 0.3276], ["C", 0.8333, 0.5, 0.3276], ["C", 0.0, 0.8333, 0.3276], ["C", 0.0, 0.3333, 0.3276], ["H", 0.1667, 0.6667, 0.3067], ["H", 0.3333, 0.0, 0.3067], ["H", 0.1667, 0.1667, 0.3067], ["H", 0.3333, 0.5, 0.3067], ["H", 0.5, 0.8333, 0.3067], ["H", 0.5, 0.3333, 0.3067], ["H", 0.6667, 0.6667, 0.3067], ["H", 0.8333, 0.0, 0.3067], ["H", 0.6667, 0.1667, 0.3067], ["H", 0.8333, 0.5, 0.3067], ["H", 0.0, 0.8333, 0.3067], ["H", 0.0, 0.3333, 0.3067], ["Si", 0.0013, 0.5028, 0.998], ["Si", 0.1671, 0.8337, 0.9988], ["Si", 0.9988, 0.0006, 0.009], ["Si", 0.1652, 0.3296, 0.9978], ["Si", 0.335, 0.6653, 0.9972], ["Si", 0.3358, 0.1623, 0.9989], ["Si", 0.4998, 0.495, 0.9982], ["Si", 0.6648, 0.8353, 0.9986], ["Si", 0.5002, 0.0009, 0.9993], ["Si", 0.6677, 0.3355, 0.0078], ["Si", 0.8287, 0.6735, 0.9981], ["Si", 0.8382, 0.1784, 0.9996], ["C", 0.1675, 0.6674, 0.0111], ["C", 0.3335, 0.9984, 0.0122], ["C", 0.1694, 0.1663, 0.0124], ["C", 0.333, 0.4967, 0.0106], ["C", 0.5001, 0.8343, 0.0116], ["C", 0.498, 0.3303, 0.0129], ["C", 0.6631, 0.6678, 0.0116], ["C", 0.8323, 0.0045, 0.0119], ["C", 0.668, 0.168, 0.013], ["C", 0.8342, 0.5059, 0.0114], ["C", 0.9987, 0.8326, 0.0127], ["C", 0.0037, 0.3381, 0.012], ["Si", 0.1679, 0.6666, 0.0483], ["Si", 0.3333, 0.9988, 0.0489], ["Si", 0.1682, 0.1673, 0.0499], ["Si", 0.3331, 0.5002, 0.048], ["Si", 0.4988, 0.8321, 0.0485], ["Si", 0.4989, 0.3324, 0.05], ["Si", 0.6649, 0.6667, 0.0486], ["Si", 0.8322, 0.0007, 0.0499], ["Si", 0.6666, 0.1663, 0.0501], ["Si", 0.834, 0.5017, 0.0495], ["Si", 0.9999, 0.8323, 0.05], ["Si", 0.0017, 0.3353, 0.0488], ["C", 0.1667, 0.5, 0.0616], ["C", 0.3333, 0.8333, 0.0616], ["C", 0.1667, 1.0, 0.0616], ["C", 0.3333, 0.3333, 0.0616], ["C", 0.5, 0.6667, 0.0616], ["C", 0.5, 0.1667, 0.0616], ["C", 0.6667, 0.5, 0.0616], ["C", 0.8333, 0.8333, 0.0616], ["C", 0.6667, 1.0, 0.0616], ["C", 0.8333, 0.3333, 0.0616], ["C", 0.0, 0.6667, 0.0616], ["C", 0.0, 0.1667, 0.0616], ["Si", 0.1667, 0.5, 0.0988], ["Si", 0.3333, 0.8333, 0.0988], ["Si", 0.1667, 1.0, 0.0988], ["Si", 0.3333, 0.3333, 0.0988], ["Si", 0.5, 0.6667, 0.0988], ["Si", 0.5, 0.1667, 0.0988], ["Si", 0.6667, 0.5, 0.0988], ["Si", 0.8333, 0.8333, 0.0988], ["Si", 0.6667, 1.0, 0.0988], ["Si", 0.8333, 0.3333, 0.0988], ["Si", 0.0, 0.6667, 0.0988], ["Si", 0.0, 0.1667, 0.0988], ["C", 0.1667, 0.6667, 0.1112], ["C", 0.3333, 0.0, 0.1112], ["C", 0.1667, 0.1667, 0.1112], ["C", 0.3333, 0.5, 0.1112], ["C", 0.5, 0.8333, 0.1112], ["C", 0.5, 0.3333, 0.1112], ["C", 0.6667, 0.6667, 0.1112], ["C", 0.8333, 0.0, 0.1112], ["C", 0.6667, 0.1667, 0.1112], ["C", 0.8333, 0.5, 0.1112], ["C", 0.0, 0.8333, 0.1112], ["C", 0.0, 0.3333, 0.1112], ["Si", 0.1667, 0.6667, 0.1482], ["Si", 0.3333, 0.0, 0.1482], ["Si", 0.1667, 0.1667, 0.1482], ["Si", 0.3333, 0.5, 0.1482], ["Si", 0.5, 0.8333, 0.1482], ["Si", 0.5, 0.3333, 0.1482], ["Si", 0.6667, 0.6667, 0.1482], ["Si", 0.8333, 0.0, 0.1482], ["Si", 0.6667, 0.1667, 0.1482], ["Si", 0.8333, 0.5, 0.1482], ["Si", 0.0, 0.8333, 0.1482], ["Si", 0.0, 0.3333, 0.1482], ["C", 1.0, 0.5, 0.1604], ["C", 0.1667, 0.8333, 0.1604], ["C", 0.0, 0.0, 0.1604], ["C", 0.1667, 0.3333, 0.1604], ["C", 0.3333, 0.6667, 0.1604], ["C", 0.3333, 0.1667, 0.1604], ["C", 0.5, 0.5, 0.1604], ["C", 0.6667, 0.8333, 0.1604], ["C", 0.5, 1.0, 0.1604], ["C", 0.6667, 0.3333, 0.1604], ["C", 0.8333, 0.6667, 0.1604], ["C", 0.8333, 0.1667, 0.1604], ["Si", 1.0, 0.5, 0.1976], ["Si", 0.1667, 0.8333, 0.1976], ["Si", 0.0, 0.0, 0.1976], ["Si", 0.1667, 0.3333, 0.1976], ["Si", 0.3333, 0.6667, 0.1976], ["Si", 0.3333, 0.1667, 0.1976], ["Si", 0.5, 0.5, 0.1976], ["Si", 0.6667, 0.8333, 0.1976], ["Si", 0.5, 1.0, 0.1976], ["Si", 0.6667, 0.3333, 0.1976], ["Si", 0.8333, 0.6667, 0.1976], ["Si", 0.8333, 0.1667, 0.1976], ["C", 0.1667, 0.6667, 0.2099], ["C", 0.3333, 0.0, 0.2099], ["C", 0.1667, 0.1667, 0.2099], ["C", 0.3333, 0.5, 0.2099], ["C", 0.5, 0.8333, 0.2099], ["C", 0.5, 0.3333, 0.2099], ["C", 0.6667, 0.6667, 0.2099], ["C", 0.8333, 0.0, 0.2099], ["C", 0.6667, 0.1667, 0.2099], ["C", 0.8333, 0.5, 0.2099], ["C", 0.0, 0.8333, 0.2099], ["C", 0.0, 0.3333, 0.2099], ["H", 0.1667, 0.6667, 0.2309], ["H", 0.3333, 0.0, 0.2309], ["H", 0.1667, 0.1667, 0.2309], ["H", 0.3333, 0.5, 0.2309], ["H", 0.5, 0.8333, 0.2309], ["H", 0.5, 0.3333, 0.2309], ["H", 0.6667, 0.6667, 0.2309], ["H", 0.8333, 0.0, 0.2309], ["H", 0.6667, 0.1667, 0.2309], ["H", 0.8333, 0.5, 0.2309], ["H", 0.0, 0.8333, 0.2309], ["H", 0.0, 0.3333, 0.2309], ["O", 0.9865, 0.0081, 0.5691], ["O", 0.8326, 0.6983, 0.9671], ["O", 0.3265, 0.6782, 0.5723], ["Sr", 0.0714, 0.0245, 0.8334], ["Sr", 0.0532, 0.3818, 0.9349], ["O", 0.7325, 0.0835, 0.7407], ["O", 0.4227, 0.2854, 0.6297], ["O", 0.8773, 0.1098, 0.916], ["O", 0.3426, 0.6671, 0.9658], ["O", 0.6028, 0.5045, 0.8228], ["O", 0.0834, 0.9015, 0.9118], ["O", 0.9869, 0.5014, 0.9667], ["O", 0.3363, 0.1601, 0.9674], ["Sr", 0.9221, 0.9544, 0.8885], ["Sr", 0.4557, 0.5995, 0.598], ["O", 0.1481, 0.2934, 0.967], ["O", 0.8071, 0.0395, 0.686], ["O", 0.1943, 0.2676, 0.6926], ["Sr", 0.2143, 0.3274, 0.6476], ["Sr", 0.8348, 0.2001, 0.6504], ["Sr", 0.6478, 0.9847, 0.5969], ["Sr", 0.322, 0.8308, 0.9367], ["Sr", 0.5957, 0.5112, 0.6542], ["O", 0.8228, 0.174, 0.5701], ["O", 0.9862, 0.0116, 0.7306], ["Sr", 0.5482, 0.2694, 0.9387], ["O", 0.6897, 0.4962, 0.9135], ["Sr", 0.0258, 0.3269, 0.8275], ["Sr", 0.3823, 0.5316, 0.7068], ["Sr", 0.1431, 0.541, 0.7697], ["Sr", 0.6126, 0.0994, 0.7004], ["Lu", 0.7411, 0.8875, 0.7197], ["Sr", 0.5124, 0.8715, 0.7638], ["Sr", 0.6921, 0.6002, 0.8717], ["O", 0.5107, 0.0909, 0.7919], ["O", 0.9658, 0.2859, 0.7814], ["O", 0.7137, 0.802, 0.7585], ["O", 0.0342, 0.8953, 0.7931], ["O", 0.2409, 0.8064, 0.7542], ["O", 0.7229, 0.7138, 0.694], ["Sr", 0.9859, 0.2383, 0.7157], ["Sr", 0.3663, 0.0457, 0.6491], ["O", 0.6791, 0.857, 0.9669], ["O", 0.5116, 0.0379, 0.5702], ["Sr", 0.5885, 0.8155, 0.6624], ["O", 0.1381, 0.6246, 0.9089], ["O", 0.041, 0.7399, 0.7023], ["O", 0.8165, 0.5375, 0.763], ["Sr", 0.1455, 0.7941, 0.8748], ["Sr", 0.0353, 0.5532, 0.6728], ["Lu", 0.6994, 0.0322, 0.9425], ["Sr", 0.4417, 0.229, 0.8235], ["O", 0.7973, 0.3608, 0.6851], ["O", 0.5159, 0.4831, 0.5689], ["O", 0.0994, 0.6022, 0.8149], ["Sr", 0.2861, 0.163, 0.7217], ["O", 0.1538, 0.8411, 0.9674], ["Sr", 0.1317, 0.6825, 0.5989], ["Sr", 0.9511, 0.6451, 0.9332], ["O", 0.3507, 0.1805, 0.5679], ["O", 0.4941, 0.8204, 0.7129], ["Sr", 0.1747, 0.0812, 0.5983], ["O", 0.8285, 0.6327, 0.5698], ["O", 0.9946, 0.4828, 0.5707], ["O", 0.241, 0.2962, 0.8252], ["O", 0.6577, 0.8115, 0.5707], ["O", 0.5168, 0.0197, 0.9679], ["Sr", 0.5663, 0.3109, 0.5877], ["Sr", 0.6785, 0.0192, 0.8781], ["O", 0.8926, 0.0953, 0.8486], ["O", 0.3534, 0.0107, 0.6971], ["O", 0.5121, 0.4688, 0.9676], ["Sr", 0.9094, 0.035, 0.7751], ["O", 0.6709, 0.7187, 0.6288], ["Sr", 0.9922, 0.795, 0.7494], ["Sr", 0.9827, 0.8955, 0.6757], ["O", 0.2787, 0.9988, 0.8427], ["O", 0.1123, 0.88, 0.6357], ["Sr", 0.8882, 0.6434, 0.8128], ["Sr", 0.7359, 0.2656, 0.7709], ["Sr", 0.6175, 0.6538, 0.9374], ["O", 0.4975, 0.4006, 0.7295], ["O", 0.9863, 0.1494, 0.6219], ["Sr", 0.5823, 0.5517, 0.7701], ["O", 0.3949, 0.6224, 0.782], ["O", 0.6629, 0.7894, 0.892], ["O", 0.0477, 0.444, 0.6299], ["O", 0.1649, 0.5478, 0.7136], ["Lu", 0.0087, 0.3109, 0.5929], ["Sr", 0.7524, 0.5174, 0.7153], ["Sr", 0.3979, 0.5463, 0.8246], ["O", 0.8325, 0.1937, 0.9683], ["Lu", 0.2611, 0.788, 0.7144], ["O", 0.1825, 0.3362, 0.5714], ["Sr", 0.0976, 0.03, 0.9501], ["Sr", 0.2596, 0.8741, 0.8027], ["O", 0.5593, 0.0545, 0.9149], ["Sr", 0.8606, 0.8109, 0.5981], ["O", 0.5813, 0.026, 0.6431], ["O", 0.1586, 0.86, 0.5707], ["O", 0.404, 0.5592, 0.6601], ["O", 0.9267, 0.7693, 0.8552]]}, "definitions": "The barrier for holes is the channel's valence edge less the insulator's, and that for electrons is the insulator's conduction edge less the channel's. By our own rule, the glass's valence edge passes over one filled level for every 20 anions, which in oxides usually puts it 0.2 to 0.7 eV under the highest, and with nitrogen can put it further. Its conduction edge passes over up to as many empty levels that are spread over fewer than ten atoms.", "run_times": ["r²SCAN and HSE06 on the channel's crystal (8 atoms): 8 s on 16 vCPUs (Intel Xeon).", "melt, quench and vibrations of the glass with PET-MAD, 6 runs (90 atoms): 527 to 1,215 s each on 4 vCPUs (Intel Xeon).", "r²SCAN relaxation of the glass in the DFT code, 6 runs (90 atoms): 305 to 1,094 s each on 16 vCPUs (Intel Xeon).", "levels of the glass in the DFT code, once with HSE06 and twice with dielectric-dependent PBE0, 6 runs (90 atoms): 444 to 927 s each on 16 vCPUs (Intel Xeon).", "melt and quench of the insulator on the channel with PET-MAD, 10 runs (270 atoms): 503 to 1,944 s each on 16 vCPUs (AMD EPYC, Intel Xeon).", "r²SCAN relaxation of the stack in the DFT code, 10 runs (366 atoms): 303 to 903 s each on 16 vCPUs (Intel Xeon)."]}